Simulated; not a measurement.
{"material": "amorphous Al₄₆Hf₁₉La₁₈Zr₁₇ oxide", "family": "amorphous high-κ oxides", "design": {"base": "Al", "second": "Hf", "second_percent": 19, "third": "Zr", "third_percent": 17, "fourth": "La", "fourth_percent": 18, "nitrogen": 0}, "nominal_atomic_percent": {"Al": 17.16, "Hf": 7.09, "La": 6.72, "O": 62.69, "Zr": 6.34}, "method": "One cell of this glass, which learned potentials quenched from the melt and DFT then relaxed. One cell's values scatter about the glass's. Springs kept the hot anions from pairing. So fast a quench leaves more disorder than a real glass has, and the composition may really crystallise or unmix. VASP then calculated the cells in r²SCAN+rVV10 at one k-point, without spin. A cell counts as relaxed if no force is over 0.15 eV/Å. A learned potential proposes how the ions follow a strain or a field, and directions in which it slides are pinned. That can leave one cell's modulus a fifth too high. The moduli are Voigt's averages, an upper bound. Neighbours are counted within 1.32 times the cation's usual distance to its three nearest anions, and their means are over the cations. The mean bond length averages each kind of bond's median. The formation energy is from the elements' crystals and molecules, whose runs had their own cutoff and k-meshes, with no correction. The electrons' responses are plain r²SCAN's. The spectrum is of independent electrons on a finer mesh, with the empty bands raised by HSE06's shift. Tauc's line is fitted where α is 30,000 to 200,000 per cm, and no gap is given where it ends well below the cells' lowest transitions. The index is at 633 nm, from ε∞ in a finite field, with that spectrum's dispersion.", "check_against_measurements": {"summary": "Against measurements on dense films and bulk glasses of oxides and oxynitrides, this method's mean error, and its root-mean-square error in a change, were: density 1% low and 5% (45 cases); Young's modulus 18% low and 21% (29 cases); index 1% high and 3% (34 cases); dielectric constant κ 3% low and 37% (76 cases); Tauc gap 13% low and 23% (31 cases, and 1 with no value). Over amorphous materials of all sorts, they were 1% high and 2% for 50 bond lengths, and 1% high and 13% for 53 coordination numbers. No formation energy or thermal conductivity was compared.", "properties": {"density": {"bar": "met", "least_change_taken_as_resolved": "12%"}, "Young's modulus": {"bar": "missed, with an error in a change of 21% (23% among films), against a bar of 11% and 64% for predicting no change", "least_change_taken_as_resolved": "26%"}, "refractive index": {"bar": "missed, with an error in a change of 4.1% among films, against a bar of 3.5% and 19% for predicting no change", "least_change_taken_as_resolved": "7%"}, "dielectric constant κ": {"bar": "missed, with an error in a change of 37% (45% among films), against a bar of 15% and 90% for predicting no change", "least_change_taken_as_resolved": "57%"}, "Tauc gap": {"bar": "missed, with an error in a change of 23%, against a bar of 9% and 39% for predicting no change", "least_change_taken_as_resolved": "26%"}, "mean bond length": {"bar": "missed, with an error in a change of 2.7% among films, against a bar of 2% and 22% for predicting no change", "least_change_taken_as_resolved": "4%"}, "mean coordination number": {"bar": "missed, with an error in a change of 13% (15% among films), against a bar of 10% and 69% for predicting no change", "least_change_taken_as_resolved": "17%"}}}, "atoms_in_the_cell": {"Al": 18, "Hf": 7, "La": 6, "O": 64, "Zr": 7}, "density_g_per_cm3": 5.634, "youngs_modulus_gpa": 134.718, "mean_coordination": 5.711, "mean_bond_length_angstrom": 2.075, "formation_energy_ev_per_atom": -3.515, "static_dielectric_constant": 15.94, "refractive_index": 1.943, "tauc_gap_ev": 5.552, "bulk_modulus_gpa": 121.957, "shear_modulus_gpa": 51.189, "electronic_dielectric_constant": 3.684, "hse06_gap_between_levels_at_gamma_ev": 5.357, "failures": [], "structure_from_the_learned_potential": {"cubic_cell_side_angstrom": 10.754, "positions_angstrom": {"Al": [[4.474, 8.801, 0.452], [0.221, 0.176, 9.696], [5.827, 6.659, 6.702], [5.934, 2.424, 4.607], [3.186, 1.776, 9.485], [8.16, 8.137, 9.531], [10.013, 8.558, 6.936], [7.261, 5.636, 8.884], [7.966, 10.568, 10.465], [1.186, 3.343, 8.196], [0.465, 2.169, 1.711], [3.361, 1.588, 6.616], [6.812, 6.668, 1.003], [5.592, 8.702, 8.422], [3.264, 7.004, 4.293], [7.736, 8.608, 4.997], [9.266, 1.113, 4.003], [4.287, 5.918, 1.295]], "Hf": [[1.748, 4.789, 0.139], [9.232, 8.526, 2.324], [1.251, 8.02, 1.0], [2.929, 5.912, 6.937], [0.395, 0.996, 6.49], [10.641, 6.078, 8.561], [9.254, 2.806, 9.661]], "La": [[2.9, 3.7, 3.426], [2.409, 9.218, 8.184], [7.578, 0.564, 7.293], [9.266, 4.681, 2.329], [6.056, 3.003, 0.632], [8.85, 4.157, 6.089]], "O": [[4.529, 1.468, 5.305], [4.369, 9.247, 9.546], [5.482, 9.844, 7.045], [0.021, 1.638, 0.107], [2.918, 9.291, 1.111], [2.07, 1.714, 2.296], [8.644, 10.335, 3.167], [5.248, 7.241, 0.488], [0.871, 3.975, 1.702], [10.002, 6.637, 6.504], [3.59, 4.264, 1.254], [1.838, 0.754, 9.047], [6.659, 5.14, 7.138], [3.277, 10.388, 3.64], [0.35, 9.427, 2.34], [8.393, 3.569, 0.493], [2.741, 6.562, 0.643], [0.037, 10.184, 7.681], [4.307, 1.744, 8.097], [6.119, 5.198, 1.703], [7.384, 1.666, 3.897], [5.111, 3.874, 4.02], [6.864, 7.366, 8.267], [7.074, 9.622, 9.238], [9.16, 0.563, 9.423], [9.617, 7.926, 8.608], [0.761, 9.334, 10.286], [5.354, 9.865, 1.531], [8.503, 9.348, 6.381], [8.571, 9.042, 0.398], [1.12, 4.877, 7.384], [0.497, 6.454, 10.49], [4.601, 6.136, 5.434], [3.347, 8.443, 5.315], [8.84, 4.839, 8.509], [2.143, 5.793, 5.034], [5.96, 4.602, 9.571], [9.911, 2.264, 2.844], [6.646, 2.647, 6.265], [1.703, 7.106, 8.108], [6.348, 9.672, 4.383], [7.465, 7.301, 2.469], [7.321, 0.915, 0.852], [0.183, 4.146, 9.639], [9.275, 1.603, 5.77], [2.498, 3.4, 9.483], [4.45, 7.328, 7.662], [5.121, 1.523, 2.682], [10.425, 2.393, 7.889], [7.704, 4.631, 4.121], [7.301, 2.367, 8.904], [7.866, 6.561, 10.386], [0.656, 8.568, 5.715], [1.821, 7.645, 3.354], [4.143, 1.486, 0.119], [2.551, 0.029, 6.291], [3.927, 4.283, 7.299], [10.384, 4.826, 4.398], [6.82, 7.17, 5.328], [0.24, 0.394, 4.55], [9.216, 7.95, 4.264], [1.868, 2.484, 6.638], [10.416, 6.879, 2.197], [4.231, 6.394, 2.982]], "Zr": [[6.712, 0.156, 2.631], [1.491, 9.581, 4.138], [5.647, 3.465, 7.868], [0.154, 6.711, 4.597], [6.091, 5.736, 3.89], [4.534, 10.031, 5.268], [3.593, 0.445, 1.78]]}}, "structure_relaxed_by_dft": {"cubic_cell_side_angstrom": 10.764, "positions_angstrom": {"Al": [[4.482, 8.815, 0.457], [0.222, 0.17, 9.7], [5.819, 6.66, 6.721], [5.935, 2.425, 4.606], [3.19, 1.77, 9.487], [8.162, 8.135, 9.538], [10.02, 8.562, 6.948], [7.267, 5.633, 8.893], [7.975, 10.573, 10.471], [1.189, 3.351, 8.196], [0.465, 2.168, 1.713], [3.367, 1.585, 6.607], [6.819, 6.678, 1.006], [5.601, 8.719, 8.429], [3.265, 7.014, 4.294], [7.734, 8.6, 5.009], [9.285, 1.12, 4.016], [4.299, 5.918, 1.295]], "Hf": [[1.762, 4.787, 0.129], [9.243, 8.545, 2.329], [1.26, 8.023, 1.012], [2.921, 5.923, 6.936], [0.408, 0.99, 6.51], [10.654, 6.084, 8.578], [9.27, 2.803, 9.668]], "La": [[2.883, 3.715, 3.42], [2.424, 9.223, 8.185], [7.585, 0.572, 7.292], [9.28, 4.695, 2.328], [6.067, 2.998, 0.631], [8.863, 4.168, 6.095]], "O": [[4.548, 1.445, 5.31], [4.378, 9.263, 9.559], [5.483, 9.847, 7.044], [0.032, 1.639, 0.103], [2.928, 9.3, 1.117], [2.061, 1.699, 2.31], [8.663, 10.355, 3.175], [5.252, 7.255, 0.498], [0.869, 3.971, 1.688], [10.018, 6.654, 6.513], [3.591, 4.264, 1.243], [1.836, 0.756, 9.04], [6.657, 5.144, 7.154], [3.299, 10.4, 3.638], [0.349, 9.438, 2.355], [8.407, 3.572, 0.492], [2.75, 6.565, 0.656], [0.031, 10.187, 7.699], [4.307, 1.741, 8.093], [6.107, 5.209, 1.703], [7.391, 1.659, 3.912], [5.099, 3.88, 4.046], [6.858, 7.369, 8.281], [7.084, 9.631, 9.239], [9.171, 0.566, 9.436], [9.622, 7.924, 8.619], [0.76, 9.343, 10.311], [5.365, 9.872, 1.54], [8.505, 9.352, 6.387], [8.562, 9.041, 0.403], [1.116, 4.886, 7.384], [0.51, 6.45, 10.506], [4.586, 6.154, 5.445], [3.338, 8.456, 5.32], [8.85, 4.842, 8.517], [2.133, 5.812, 5.034], [5.963, 4.596, 9.581], [9.917, 2.275, 2.846], [6.648, 2.656, 6.264], [1.698, 7.12, 8.113], [6.362, 9.65, 4.371], [7.483, 7.297, 2.473], [7.332, 0.912, 0.85], [0.19, 4.149, 9.641], [9.285, 1.606, 5.784], [2.504, 3.396, 9.483], [4.445, 7.339, 7.682], [5.141, 1.535, 2.68], [10.439, 2.392, 7.897], [7.697, 4.624, 4.113], [7.316, 2.37, 8.901], [7.864, 6.56, 10.392], [0.645, 8.59, 5.716], [1.832, 7.668, 3.354], [4.148, 1.49, 0.116], [2.532, 0.033, 6.275], [3.931, 4.298, 7.302], [10.39, 4.848, 4.407], [6.818, 7.164, 5.344], [0.246, 0.413, 4.556], [9.208, 7.955, 4.263], [1.876, 2.487, 6.652], [10.432, 6.9, 2.201], [4.228, 6.39, 2.985]], "Zr": [[6.73, 0.159, 2.632], [1.503, 9.608, 4.152], [5.647, 3.461, 7.874], [0.154, 6.74, 4.595], [6.087, 5.74, 3.899], [4.553, 10.026, 5.256], [3.6, 0.444, 1.782]]}}, "run_times": ["melt and quench on the learned potential PET-MAD-S 1.6 (with VASP's single points, to correct its pressure), 6 runs (99 to 102 atoms): 6,356 to 7,311 s each on 4 vCPUs (AMD EPYC).", "r²SCAN+rVV10 relaxation in VASP, 6 runs (99 to 102 atoms): 374 to 1,374 s each on 16 vCPUs (AMD EPYC, Intel Xeon).", "r²SCAN response to a field in VASP, 4 runs (99 to 102 atoms): 1,603 to 2,340 s each on 16 vCPUs (AMD EPYC, Intel Xeon).", "r²SCAN+rVV10 force constants in VASP, 4 runs (99 to 102 atoms): 609 to 1,028 s each on 16 vCPUs (AMD EPYC, Intel Xeon).", "r²SCAN+rVV10 elastic constants in VASP, 6 runs (99 to 102 atoms): 1,044 to 1,789 s each on 16 vCPUs (AMD EPYC, Intel Xeon).", "HSE06 levels in VASP, 4 runs (99 to 102 atoms): 236 to 332 s each on 16 vCPUs (AMD EPYC).", "r²SCAN optical spectrum in VASP, 4 runs (99 to 102 atoms): 750 to 1,381 s each on 16 vCPUs (AMD EPYC, Intel Xeon)."]}